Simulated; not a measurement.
{"formula": "SrSiF6", "space_group": "R-3m", "property": "elastic stiffness", "method": {"name": "r²SCAN, from the stresses under strains of about 1% with the atoms relaxed, at 0 K", "program": "dft", "known_error": "In our tests of r²SCAN on semiconductors and insulators without moments, the bulk modulus was typically 6% from the measured one (167 crystals), and the shear modulus 4%, mostly too high (57)."}, "notes": ["The constants are the independent ones, in Voigt's notation, with x along a and y in the plane of a and b.", "The first three moduli are a polycrystal's, as Hill's means of Reuss's and Voigt's bounds, and they give the sound speeds and the Debye temperature. The hydrostatic bulk modulus is a single crystal's, in the limit of zero pressure. The minimum conductivity is Cahill's estimate of what vibrations alone would carry in the same solid fully disordered, at high temperature, and isn't the crystal's.", "An elastically stable crystal can still have unstable vibrations.", "The remaining notes are on the crystal's structure and ground state.", "The gap of a halide in r²SCAN is typically 25 to 35% too narrow, by our tests."], "caution": "The crystal's structure or ground state is in some doubt; see the notes after the results.", "structure": {"cell": {"a": 6.968, "c": 6.643}, "sites": [["Sr", "3a", 0, 0, 0], ["Si", "3b", 0, 0, 0.5], ["F", "18h", 0.1129, 0.8871, 0.651]], "relaxed_in": "r²SCAN", "starting_structure": "a calculated one, made by putting other elements into a structure from the Materials Project or the Crystallography Open Database and relaxing it with the learned potential PET-OMat"}, "values": {"bulk_modulus_GPa": 71.2, "shear_modulus_GPa": 31.8, "young_modulus_GPa": 83.1, "poisson_ratio": 0.31, "elastically_stable": true, "elastic_constants_GPa": {"C11": 110, "C12": 57.6, "C13": 37.9, "C33": 157, "C44": 30.4, "C14": 5.3}, "density_g_per_cm3": 4.1, "hydrostatic_bulk_modulus_GPa": 71.0, "bulk_modulus_bounds_GPa": [71.0, 71.4], "shear_modulus_bounds_GPa": [30.1, 33.6], "universal_anisotropy_index": 0.59, "bulk_over_shear_modulus": 2.24, "young_moduli_along_x_y_z_GPa": [75.2, 75.2, 140], "linear_compressibilities_along_x_y_z_per_TPa": [5.09, 5.09, 3.92], "longitudinal_sound_speed_km_per_s": 5.27, "transverse_sound_speed_km_per_s": 2.79, "mean_sound_speed_km_per_s": 3.11, "debye_temperature_K": 409, "minimum_lattice_thermal_conductivity_W_per_m_K": 1.2}, "ground_state": {"method": "r²SCAN", "program": "dft", "energy_above_hull_meV_per_atom": 0, "magnetic_order": "none"}, "notes_on_the_results": {"notes": ["The remaining notes are on the crystal's structure and ground state.", "Learned potentials relaxed some other structures of this formula and put them higher, and DFT didn't calculate them, so one may still be lower."]}, "run_times": {"this_property": ["r²SCAN relaxation in a fixed cell for the elastic constants (8 atoms, 250 k-points, 4 steps): 10 s on 4 vCPUs (Intel Xeon 6975P-C).", "r²SCAN relaxation in a fixed cell for the elastic constants, 3 runs (8 atoms, 250 k-points, 4 steps): 5 to 9 s each on 16 vCPUs (AMD EPYC), summing to 19 s.", "Together these used 5.7 vCPU-minutes."]}}